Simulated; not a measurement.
{"formula": "LaPO", "space_group": "Cmcm", "property": "band gap", "method": {"name": "HSE06, without phonons or spin–orbit coupling", "program": "dft", "known_error": "In our tests HSE06 closed several narrow gaps, of up to 0.3 eV, and an optical one of 0.75 eV. A zero can also be false where the real crystal has a lower symmetry."}, "notes": ["The calculation keeps the crystal's symmetry, so it could miss a gap that needs orbitals or charges to order, or atoms to pair."], "values": {"band_gap_eV": 0.0}, "structure": {"cell": {"a": 4.144, "b": 13.804, "c": 3.988}, "sites": [["La", "4c", 0, 0.1609, 0.25], ["P", "4c", 0, 0.4612, 0.25], ["O", "4c", 0, 0.7452, 0.25]], "relaxed_in": "r²SCAN", "starting_structure": "a calculated one from the Alexandria database"}, "ground_state": {"method": "r²SCAN", "program": "dft", "energy_above_hull_meV_per_atom": 17, "band_gap_eV": 0.0, "magnetic_order": "none"}, "run_times": {"this_property": ["HSE06 single point with band energies (6 atoms, 189 k-points, bands at 6 k-points): 74 s on 16 vCPUs (AMD EPYC)."]}}